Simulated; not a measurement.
{"series": "Ge in place of Au at the dislocations of Au", "what_changes": "the dislocation", "about": "These values are gathered from the members' own records, and the series may have further members that aren't given here. A pair of members is compared in the methods that have both. The methods disagree on it if two put it in opposite orders, each by more than any stated margin, and it's otherwise too close to tell if one is within that margin. Signs are counted likewise. A percentage is null where the mean size is within the margin. Agreement between methods doesn't show that they're right.", "quantities": [{"quantity": "the binding energy at the best place found, in eV (positive for attraction)", "methods_and_checks": ["Plane-wave PAW DFT, on periodic arrays of dislocations 1 to 4 nm apart. PBEsol relaxed the structures, or RPBE those of Fe, Co and Ni, and the other methods are single points. This kind of calculation narrowly missed its check against measurements. r²SCAN gave 9 of 13 bindings within a factor of 1.5 (median error 18%), while H in Al, N in Fe, O in Ta and Ag in Al were 36 to 70% too weak. Differences between like cases had 13 of 16 signs right, but a median error of 53%, where 50% was allowed. That covers only the hosts Al, Fe, Ni, Cu, Ag, Ta and W."], "members": [{"member": "1/2⟨110⟩ 60° dislocation", "note": "Its record lists doubts.", "PBEsol": 0.16, "r²SCAN": 0.13, "RPBE": 0.06}, {"member": "1/2⟨110⟩ edge dislocation", "note": "Its record lists doubts.", "PBEsol": 0.16, "r²SCAN": 0.2}]}]}